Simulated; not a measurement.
{"formula": "CuZn2GaSe4", "space_group": "I-42m", "property": "Raman spectrum", "method": {"name": "harmonic modes at Γ, from force constants, Born charges and Raman tensors by perturbation theory in r²SCAN, with Placzek's formula for a powder's areas at 532 nm and 300 K, off resonance", "program": "The DFT code, with our own scripts for the modes, their symmetries and their areas", "known_error": "In our tests on 40 insulators, half of 110 measured Raman lines were met within 1.4%, and nine in ten within 7%; the line of largest area was the one that is measured strongest in 8 of 10 crystals (whose spectra we took from memory), and no efficiency was set against a measured one."}, "notes": ["Strongest means of largest area. Widths aren't calculated, and a narrow line may stand taller.", "Only a few kinds of bond are examined in naming a mode's motion, so it may also stretch others.", "The remaining notes are on the crystal's structure and ground state.", "r²SCAN puts Cu's and Ag's filled d levels too high, so such a compound's gap is typically 0.6 to 1.1 eV too narrow, and can close."], "caution": "Some of these results are doubtful; see the notes after them.", "structure": {"cell": {"a": 5.641, "c": 11.197}, "sites": [["Cu", "2a", 0, 0, 0], ["Zn", "4d", 0, 0.5, 0.25], ["Ga", "2b", 0, 0, 0.5], ["Se", "8i", 0.2492, 0.2492, 0.1226]], "relaxed_in": "r²SCAN", "starting_structure": "a calculated one from the Materials Project"}, "values": {"lines_allowed_by_symmetry": 14, "strongest_line_cm-1": 180, "strongest_line_percent_of_area": 53, "strongest_line_efficiency_1e-9_per_cm_per_sr": 3800, "total_efficiency_1e-9_per_cm_per_sr": 7200, "lines": [{"frequency_cm-1": 68, "symmetry": "E", "area_percent_of_strongest": "<1", "kinetic_energy_and_motion": "Se 37%, Cu 30%, Zn 29%"}, {"frequency_cm-1": 84, "symmetry": "B1", "area_percent_of_strongest": 2, "kinetic_energy_and_motion": "Zn 70%, Se 30%"}, {"frequency_cm-1": 87, "symmetry": "B2", "area_percent_of_strongest": "<1", "kinetic_energy_and_motion": "Cu 49%, Se 27%, Ga 23%"}, {"frequency_cm-1": 96, "symmetry": "E", "area_percent_of_strongest": 5, "kinetic_energy_and_motion": "Se 38%, Zn 34%, Ga 23%"}, {"frequency_cm-1": 161, "symmetry": "E", "area_percent_of_strongest": 6, "kinetic_energy_and_motion": "Cu 47%, Zn 32%, Se 16%; stretches Cu–Se"}, {"frequency_cm-1": 177, "symmetry": "B2", "area_percent_of_strongest": 31, "kinetic_energy_and_motion": "Cu 38%, Se 38%, Ga 15%; stretches Cu–Se"}, {"frequency_cm-1": 180, "symmetry": "A1", "area_percent_of_strongest": 100, "kinetic_energy_and_motion": "Se 100%"}, {"frequency_cm-1": 200, "symmetry": "A1", "area_percent_of_strongest": 27, "kinetic_energy_and_motion": "Se 100%"}, {"frequency_cm-1": 203, "symmetry": "B2", "area_percent_of_strongest": 2, "kinetic_energy_and_motion": "Zn 67%, Se 31%"}, {"frequency_cm-1": 206, "symmetry": "E", "area_percent_of_strongest": 10, "kinetic_energy_and_motion": "Se 53%, Zn 40%"}, {"frequency_cm-1": 210, "symmetry": "E", "area_percent_of_strongest": 1, "kinetic_energy_and_motion": "Se 56%, Zn 43%"}, {"frequency_cm-1": 227, "symmetry": "B1", "area_percent_of_strongest": "<1", "kinetic_energy_and_motion": "Se 70%, Zn 30%"}, {"frequency_cm-1": 239, "symmetry": "E", "area_percent_of_strongest": 2, "kinetic_energy_and_motion": "Ga 54%, Se 46%; stretches Ga–Se"}, {"frequency_cm-1": 242, "symmetry": "B2", "area_percent_of_strongest": 3, "kinetic_energy_and_motion": "Ga 50%, Se 50%; stretches Ga–Se"}], "optical_modes_by_where_symmetry_allows_them": {"Raman": "2A1 + 2B1", "Raman and infrared": "4B2 + 6E", "neither Raman nor infrared": "A2"}, "mean_electronic_permittivity": 7.67}, "ground_state": {"method": "r²SCAN", "program": "dft", "energy_above_hull_meV_per_atom": 4, "magnetic_order": "none"}, "notes_on_the_results": {"notes": ["In the vibration at 180 cm⁻¹, with the largest move of an atom taken as 0.1 Å, the first-order changes of length include +0.10 Å for Cu–Se (2.42 Å long), −0.05 Å for Ga–Se (2.43 Å long) and −0.02 Å for Zn–Se (2.45 Å long).", "With a least direct gap of only 1.04 eV in r²SCAN, the Raman strengths are rough, and in our test a gap of 1.2 eV gave ZnO the wrong strongest line. They grow fast as a gap narrows, so any error in the gap shows in them, and a laser of 2.33 eV that is near the real gap, or above it, gives other strengths, by resonance.", "Polar modes are given at their transverse frequencies, with only the Raman area that is scattered within about 15 cm⁻¹ of those. Their longitudinal and oblique waves scatter at other frequencies, up to 260 cm⁻¹, and are left out of the lines, the total and the shares.", "A separate calculation of its harmonic spectrum, by frozen waves, found no imaginary mode at its own wavevectors."]}, "run_times": {"this_property": ["r²SCAN DFPT Γ-point phonons, permittivity and Born charges with their ground state (8 atoms, 147 k-points, 8×8×8 k-mesh for the density and further k-points of its own for the field's response): 67 s on 16 vCPUs (AMD EPYC).", "r²SCAN DFPT Raman tensors and χ⁽²⁾ with their ground state (8 atoms, 4×4×4 k-mesh, 10×10×10 k-mesh for the density and further k-points of its own for the field's response): 6.1 min on 16 vCPUs (AMD EPYC).", "Together these used 1.9 vCPU-hours."]}}